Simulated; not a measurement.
{"formula": "RbI2Br", "space_group": "Pnma", "property": "electric field gradients and quadrupole couplings", "method": {"name": "r²SCAN+rVV10", "program": "dft", "known_error": "In our tests on 74 crystals, 83 quadrupole couplings of various elements lay typically 10% from the measured ones, and within 25% four times in five, though small ones can be far off."}, "notes": ["The gradients are for atoms at rest. Vzz is the tensor's principal value of largest size. A coupling is the size of eQVzz/h, for the isotope's tabulated quadrupole moment Q (Stone, IAEA, INDC(NDS)-0833, 2021). A site's number counts its element's sites in the structure's order.", "Spin–orbit coupling is left out, which can move the gradients at and beside I. In our tests it moved some heavy elements' by next to nothing, and Bi's in Bi₂Se₃ by over half.", "The remaining notes are on the crystal's structure and ground state.", "The gap of a halide in r²SCAN+rVV10 is typically 25 to 35% too narrow, by our tests.", "With spin–orbit coupling a gap in r²SCAN+rVV10 is usually too narrow, so it needn't be nearer the real one than the gap without."], "structure": {"cell": {"a": 10.504, "b": 6.326, "c": 9.421}, "sites": [["Rb", "4c", 0.1637, 0.25, 0.0429], ["I", "4c", 0.1282, 0.25, 0.5454], ["I", "4c", 0.4214, 0.25, 0.7627], ["Br", "4c", 0.3423, 0.25, 0.3538]], "relaxed_in": "r²SCAN+rVV10", "starting_structure": "a calculated one from the Open Quantum Materials Database"}, "values": {"sites": {"Rb": {"Vzz_1e21_V_per_m2": -0.74, "asymmetry": 0.31, "isotope": "87Rb", "quadrupole_coupling_size_MHz": 2.38, "highest_NQR_line_MHz": 1.21}, "I1": {"Vzz_1e21_V_per_m2": 140, "asymmetry": 0.05, "isotope": "127I", "quadrupole_coupling_size_MHz": 2335, "highest_NQR_line_MHz": 700}, "I2": {"Vzz_1e21_V_per_m2": 90.6, "asymmetry": 0.05, "isotope": "127I", "quadrupole_coupling_size_MHz": 1507, "highest_NQR_line_MHz": 452}, "Br": {"Vzz_1e21_V_per_m2": 30.4, "asymmetry": 0.04, "Vzz_axis": "towards a neighbouring I", "isotope": "79Br", "quadrupole_coupling_size_MHz": 227, "highest_NQR_line_MHz": 114}}}, "ground_state": {"method": "r²SCAN+rVV10", "program": "dft", "energy_above_hull_meV_per_atom": 0, "magnetic_order": "none"}, "notes_on_the_results": {"notes": ["Among the atoms of Br, Vzz lies along 2 different directions.", "By Löwdin's projections, Br's p orbital along the axis of Vzz holds 1.65 electrons, and the two across it 1.95 each on average. These counts move charge from anions to cations, so they compare only between sites with like neighbours, and to about 0.03 electron. In our tests such counts followed large changes of a gradient, but not always those of about 10%."]}, "run_times": {"this_property": ["r²SCAN+rVV10 single point with electric field gradients (16 atoms, 60 k-points): 15 s on 16 vCPUs (Intel Xeon).", "r²SCAN+rVV10 single point (16 atoms, 60 k-points): 9 s on 16 vCPUs (AMD EPYC).", "Together these used 6.4 vCPU-minutes."]}}